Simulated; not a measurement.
{"formula": "V4Rh2Pt3", "space_group": "C2/m", "property": "relaxed structure and formation energy", "method": {"name": "r²SCAN", "program": "dft", "known_error": "On magnetic metals in our tests, it missed measured formation enthalpies by 0.08 eV per atom and volumes by 2% on average. Its competing phases and elements may have used any of our builds. Put on one zero, their energies agreed within 0.13 meV per atom in nine of ten, but about one magnetic run in fifty ended in another state."}, "notes": ["A learned potential took the relaxation's first steps, and DFT finished it. No distortion of lower symmetry was looked for, except any that an order of spins or orbitals brings, so the crystal may be unstable against one.", "The values with spin–orbit coupling rest on a further run, with no atom moved and the spins started along c. All the others leave it out.", "The hull is built from a list of measured and predicted phases of these elements, in the same method. Most of those were relaxed by a learned potential and then loosely by DFT, which in a few left the potential's cell as it was.", "In our tests the cohesive energies of 22 transition metals missed by 0.4 eV per atom on average, and a compound carries its elements' errors in proportion.", "The states at the Fermi level are averaged over about 0.1 eV.", "A label such as V1 counts that element's sites, in the structure's order.", "The formation energy is relative to bcc V, fcc Rh and fcc Pt.", "Our list of phases has no other structure of this formula, so none was compared.", "r²SCAN can give a metal moments that are too large, or that the real one lacks, and can choose the wrong order."], "values": {"formation_energy_eV_per_atom": -0.484, "energy_above_hull_meV_per_atom": 111, "cohesive_energy_eV_per_atom": 5.66, "band_gap_eV": 0.0, "states_at_fermi_level_per_eV_per_atom": 0.76, "unenhanced_sommerfeld_coefficient_mJ_per_K2_per_mol_of_atoms": 1.8, "density_g_per_cm3": 12.93, "volume_Å3_per_atom": 14.2, "magnetic_order": "antiferromagnetic", "kind_of_order_is_decided_in_this_method": true, "net_moment_μB_per_formula_unit": 0.0, "formation_energy_with_spin_orbit_eV_per_atom": -0.481, "band_gap_with_spin_orbit_eV": 0.0, "states_at_fermi_level_with_spin_orbit_per_eV_per_atom": 0.77, "dimensions_of_bonding": 3, "is_polar": false, "nearest_neighbours_Å": {"V–Rh": 2.57, "V–Pt": 2.66}, "neighbours": {"V1": "3 Rh (2 at 2.57 and 1 at 2.69 Å), 4 Pt (2 at 2.66, 1 at 2.69 and 1 at 2.72 Å) and 5 V (2 at 2.77, 2 at 2.87 and 1 at 2.88 Å) [cuboctahedron]", "V2": "2 Rh at 2.61 and 2.71 Å, 6 Pt (2 at 2.66, 2 at 2.71 and 2 at 2.73 Å) and 4 V (3 at 2.77 and 1 at 2.88 Å) [cuboctahedron]", "Rh": "5 V at 2.57 to 2.71 Å, 5 Pt (3 at 2.70 and 2 at 2.84 Å) and 2 Rh at 2.75 Å [cuboctahedron]", "Pt1": "6 V (4 at 2.66 and 2 at 2.69 Å), 4 Rh at 2.70 Å and 2 Pt at 2.81 Å [cuboctahedron]", "Pt2": "7 V at 2.66 to 2.73 Å, 3 Rh (1 at 2.70 and 2 at 2.84 Å) and 2 Pt at 2.71 and 2.81 Å [cuboctahedron]"}, "lowest_mixture_of_other_formulas": [{"formula": "VPt", "space_group": "Pmma", "share_of_atoms": 0.667, "formation_energy_eV_per_atom": -0.678, "structure_is_from": "the Materials Project"}, {"formula": "VRh3", "space_group": "P6_3/mmc", "share_of_atoms": 0.222, "formation_energy_eV_per_atom": -0.424, "structure_is_from": "the Materials Project"}, {"formula": "VRh", "space_group": "Cmmm", "share_of_atoms": 0.111, "formation_energy_eV_per_atom": -0.442, "structure_is_from": "the Materials Project"}], "energy_above_that_mixture_meV_per_atom": 111}, "structure": {"cell": {"a": 11.575, "b": 3.823, "c": 6.072, "beta": 107.95}, "sites": [["V", "4i", 0.2219, 0, 0.3142], ["V", "4i", 0.4501, 0, 0.68], ["Rh", "4i", 0.3324, 0, 0.9834], ["Pt", "2a", 0, 0, 0], ["Pt", "4i", 0.1135, 0, 0.6528]], "relaxed_in": "r²SCAN", "before_relaxation": {"source": "a calculated one from the Alexandria database", "space_group": "C2/m", "cell": {"a": 11.712, "b": 3.812, "c": 6.074, "beta": 108.56}, "sites": [["V", "4i", 0.2255, 0, 0.3238], ["V", "4i", 0.4479, 0, 0.6758], ["Rh", "4i", 0.3319, 0, 0.9802], ["Pt", "2a", 0, 0, 0], ["Pt", "4i", 0.1111, 0, 0.6518]]}}, "notes_on_the_results": {"notes": ["The VRh₃ in the mixture lies 9 meV per atom below a measured form, which is in space group Pm-3m (COD 1523066)."]}, "run_times": {"relaxation_and_ground_state": ["The learned potential PET-OMat, first guess at the structure, which DFT may not use (9 atoms): 9 s on 4 vCPUs (Intel Xeon).", "r²SCAN single point (9 atoms, 72 k-points, spin-polarised): 2.4 min on 4 vCPUs (AMD EPYC).", "r²SCAN relaxation, 4 runs (spin-polarised): from 16 s (9 atoms, 360 k-points, 6 steps) to 1.9 min (18 atoms, 180 k-points, 10 steps) on 16 vCPUs, summing to 3.9 min.", "r²SCAN single point (9 atoms, 270 k-points, light settings): 17 s on 4 vCPUs (Intel Xeon).", "r²SCAN single point, 29 runs (spin-polarised): from 8 s (9 atoms, 270 k-points, light settings) to 89 s (18 atoms, 144 k-points, light settings) on 16 vCPUs, summing to 15 min.", "r²SCAN single point with band energies (9 atoms, 864 k-points, bands at 465 k-points, spin-polarised): 46 s on 16 vCPUs (AMD EPYC).", "r²SCAN single point with density of states (9 atoms, 240 k-points, 1,920-point k-mesh for the density of states, spin-polarised): 66 s on 16 vCPUs (Intel Xeon).", "r²SCAN+SOC single point with density of states (9 atoms, 240 k-points, 1,920-point k-mesh for the density of states): 2.0 min on 16 vCPUs (AMD EPYC).", "Together these used 6.2 vCPU-hours."]}}